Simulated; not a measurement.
{"formula": "Tl2Y2US6", "space_group": "C2/m", "property": "band gap", "method": {"name": "HSE06, without phonons or spin–orbit coupling", "program": "dft", "known_error": "We have no test on such magnets, and in our tests on four magnetic dioxides of actinides HSE06 missed the measured gap by 0.3 eV on average."}, "notes": ["Whether the gap is direct is judged in the zone of the magnetic cell, which is twice as large as the crystal's primitive cell and folds its bands.", "Spin–orbit coupling, which is left out, splits a partly filled f shell, and may change this gap markedly.", "The remaining notes are on the crystal's structure and ground state.", "A partly filled 5f shell has several states in r²SCAN, and a calculation can end in one that is up to 0.1 eV per atom above the lowest, with another gap and another ranking of the magnetic orders.", "The ground state's moments on uranium are the spins alone, without the orbital moments that spin–orbit coupling brings. The real moments on uranium, and their order, may be quite different, or they may vanish.", "r²SCAN puts the filled 5f levels of uranium too high and the empty ones too low, so the real gap may be much wider than r²SCAN's.", "r²SCAN+rVV10 can choose the wrong magnetic order, or give one to a crystal that really has none."], "caution": "The crystal's structure or ground state is in some doubt; see the notes after the results.", "values": {"band_gap_eV": 2.53, "gap_type": "indirect", "least_direct_gap_eV": 2.6, "band_gap_with_spin_orbit_eV": null}, "structure": {"cell": {"a": 6.91, "b": 12.022, "c": 7.803, "beta": 107.48}, "sites": [["Tl", "4g", 0, 0.1681, 0], ["Y", "4h", 0, 0.3331, 0.5], ["U", "2c", 0, 0, 0.5], ["S", "4i", 0.2616, 0, 0.3026], ["S", "8j", 0.2303, 0.166, 0.6971]], "relaxed_in": "r²SCAN+rVV10", "starting_structure": "a calculated one from the Alexandria database"}, "ground_state": {"method": "r²SCAN+rVV10", "program": "dft", "energy_above_hull_meV_per_atom": 31, "band_gap_eV": 0.89, "band_gap_with_spin_orbit_eV": 0.77, "magnetic_order": "antiferromagnetic", "kind_of_order_is_decided_in_this_method": false}, "notes_on_the_results": {"notes": ["HSE06 with spin–orbit coupling isn't set up here for magnets. The change that the coupling makes in r²SCAN+rVV10 would leave a gap of 2.42 eV, but what it does to this partly filled shell there needn't hold in HSE06.", "The remaining notes are on the crystal's structure and ground state.", "The magnetic order is undecided, since the lowest states are too close to rank with confidence.", "The gap depends on the order: in r²SCAN+rVV10 and on the same k-points, another state, with a net moment of 2.0 μB per formula unit, has a gap that is 0.17 eV narrower.", "In its magnetic order, a distortion strains the crystal by up to 0.3%, which is averaged out in the structure that is given."]}, "run_times": {"this_property": ["HSE06 single point with band energies, with its SCF unconverged (22 atoms, 18 k-points, bands at 6 k-points, spin-polarised): 2.1 min on 32 vCPUs (Intel Xeon).", "HSE06 single point with band energies, 2 runs (22 atoms, 18 k-points, bands at 6 k-points, spin-polarised): 19 to 27 min each on 32 vCPUs.", "PBEsol+U single point, 2 runs (22 atoms, 6 k-points, spin-polarised): 17 s to 5.9 min each on 4 vCPUs (Intel Xeon).", "PBEsol+U search for the lowest filling of the orbitals (22 atoms, 6 k-points, spin-polarised, light settings): 4.4 min on 4 vCPUs (Intel Xeon).", "Together these used 26 vCPU-hours."]}}